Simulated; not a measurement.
{"formula": "CsCuHfTe2Se", "space_group": "P2_1/m", "property": "electric field gradients and quadrupole couplings", "method": {"name": "r²SCAN+rVV10", "program": "dft", "known_error": "In our tests on 74 crystals, 83 quadrupole couplings of various elements lay typically 10% from the measured ones, and within 25% four times in five, though small ones can be far off."}, "notes": ["The gradients are for atoms at rest. Vzz is the tensor's principal value of largest size. A coupling is the size of eQVzz/h, for the isotope's tabulated quadrupole moment Q (Stone, IAEA, INDC(NDS)-0833, 2021). A site's number counts its element's sites in the structure's order.", "Spin–orbit coupling is left out, which can move the gradients at and beside Hf and Te. In our tests it moved some heavy elements' by next to nothing, and Bi's in Bi₂Se₃ by over half.", "The remaining notes are on the crystal's structure and ground state.", "r²SCAN+rVV10 puts Cu's and Ag's filled d levels too high, so such a compound's gap is typically 0.6 to 1.1 eV too narrow, and can close."], "caution": "Some of these results are doubtful; see the notes after them.", "structure": {"cell": {"a": 9.352, "b": 4.06, "c": 10.644, "beta": 116.56}, "sites": [["Cs", "2e", 0.0004, 0.25, 0.2305], ["Cu", "2e", 0.481, 0.25, 0.8987], ["Hf", "2e", 0.5279, 0.25, 0.3457], ["Te", "2e", 0.2477, 0.25, 0.6435], ["Te", "2e", 0.3245, 0.25, 0.0553], ["Se", "2e", 0.6512, 0.25, 0.6302]], "relaxed_in": "r²SCAN+rVV10", "starting_structure": "a calculated one from the Open Quantum Materials Database"}, "values": {"sites": {"Cs": {"Vzz_1e21_V_per_m2": -7.32, "asymmetry": 0.6, "isotope": "133Cs", "quadrupole_coupling_size_MHz": 0.607, "highest_NQR_line_MHz": 0.125}, "Cu": {"Vzz_1e21_V_per_m2": 1.98, "asymmetry": 0.06, "Vzz_axis": "at 22° to its shortest bond (to Te)", "isotope": "63Cu", "quadrupole_coupling_size_MHz": 10.5, "highest_NQR_line_MHz": 5.28}, "Hf": {"Vzz_1e21_V_per_m2": -9.42, "asymmetry": 0.27, "isotope": "177Hf", "quadrupole_coupling_size_MHz": 768, "highest_NQR_line_MHz": 163}, "Te1": {"Vzz_1e21_V_per_m2": 12.2, "asymmetry": 0.92}, "Te2": {"Vzz_1e21_V_per_m2": -11.8, "asymmetry": 0.99}, "Se": {"Vzz_1e21_V_per_m2": -4.61, "asymmetry": 0.31}}}, "ground_state": {"method": "r²SCAN+rVV10", "program": "dft", "energy_above_hull_meV_per_atom": 0, "magnetic_order": "none"}, "notes_on_the_results": {"notes": ["By Löwdin's projections, Cu's d orbitals hold 9.80 electrons, and dxy + dx²−y² − (dxz + dyz)/2 − dz² is +0.03, with z along the axis of Vzz. These counts move charge from anions to cations, so they compare only between sites with like neighbours, and to about 0.03 electron. A positive imbalance makes Vzz more positive, but uneven p orbitals, which aren't counted, often outweigh it.", "Where the asymmetry is near 1, Vzz's sign and axis say little."]}, "run_times": {"this_property": ["r²SCAN+rVV10 single point with electric field gradients (12 atoms, 120 k-points): 15 s on 16 vCPUs (Intel Xeon).", "r²SCAN+rVV10 single point (12 atoms, 120 k-points): 21 s on 16 vCPUs (Intel Xeon).", "Together these used 9.6 vCPU-minutes."]}}